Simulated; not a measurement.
{"material": "amorphous Si₉₂B₈ oxynitride with 92% N", "family": "silicate glasses and oxynitrides", "design": {"base": "Si", "second": "B", "second_percent": 8, "third": null, "third_percent": 0, "fourth": null, "fourth_percent": 0, "nitrogen": 92}, "nominal_atomic_percent": {"B": 3.42, "N": 52.73, "O": 4.58, "Si": 39.27}, "method": "One cell of this glass, which learned potentials quenched from the melt and DFT then relaxed. One cell's values scatter about the glass's. Springs kept the hot anions from pairing. So fast a quench leaves more disorder than a real glass has, and the composition may really crystallise or unmix. VASP then calculated the cells in r²SCAN+rVV10 at one k-point, without spin. A learned potential proposes how the ions follow a strain or a field, and directions in which it slides are pinned. That can leave one cell's modulus a fifth too high. The moduli are Voigt's averages, an upper bound. Neighbours are counted within 1.32 times the cation's usual distance to its three nearest anions, and their means are over the cations. The mean bond length averages each kind of bond's median. The formation energy is from the elements' crystals and molecules, with no correction. The electrons' responses are plain r²SCAN's. The spectrum is of independent electrons on a finer mesh, with the empty bands raised by HSE06's shift. Tauc's line is fitted where α is 30,000 to 200,000 per cm, and no gap is given where it ends well below the cells' lowest transitions. The index is at 633 nm, from ε∞ in a finite field, with that spectrum's dispersion.", "check_against_measurements": {"summary": "Against measurements on dense films and bulk glasses of oxides and oxynitrides, this method's mean error, and its root-mean-square error in a change, were: density 1% low and 5% (45 cases); Young's modulus 18% low and 21% (29 cases); index 1% high and 3% (34 cases); dielectric constant κ 3% low and 37% (76 cases); Tauc gap 13% low and 23% (31 cases, and 1 with no value). Over amorphous materials of all sorts, they were 1% high and 2% for 50 bond lengths, and 1% high and 13% for 53 coordination numbers. No formation energy or thermal conductivity was compared.", "properties": {"density": {"bar": "met", "least_change_taken_as_resolved": "12%"}, "Young's modulus": {"bar": "missed, with an error in a change of 21% (23% among films), against a bar of 11% and 64% for predicting no change", "least_change_taken_as_resolved": "26%"}, "refractive index": {"bar": "missed, with an error in a change of 4.1% among films, against a bar of 3.5% and 19% for predicting no change", "least_change_taken_as_resolved": "7%"}, "dielectric constant κ": {"bar": "missed, with an error in a change of 37% (45% among films), against a bar of 15% and 90% for predicting no change", "least_change_taken_as_resolved": "45%"}, "Tauc gap": {"bar": "missed, with an error in a change of 23%, against a bar of 9% and 39% for predicting no change", "least_change_taken_as_resolved": "26%"}, "mean bond length": {"bar": "missed, with an error in a change of 2.7% among films, against a bar of 2% and 22% for predicting no change", "least_change_taken_as_resolved": "4%"}, "mean coordination number": {"bar": "missed, with an error in a change of 13% (15% among films), against a bar of 10% and 69% for predicting no change", "least_change_taken_as_resolved": "17%"}}}, "atoms_in_the_cell": {"B": 3, "N": 53, "O": 5, "Si": 40}, "density_g_per_cm3": 2.944, "youngs_modulus_gpa": 238.466, "mean_coordination": 3.93, "mean_bond_length_angstrom": 1.721, "formation_energy_ev_per_atom": -1.15, "bulk_modulus_gpa": 160.201, "shear_modulus_gpa": 95.241, "failures": [], "structure_from_the_learned_potential": {"cubic_cell_side_angstrom": 10.368, "positions_angstrom": {"B": [[4.595, 6.673, 8.151], [0.537, 8.287, 4.881], [2.379, 1.531, 1.715]], "N": [[1.4, 4.434, 6.377], [5.044, 2.845, 9.28], [0.867, 9.642, 5.348], [2.197, 2.926, 8.791], [8.157, 6.224, 4.523], [8.889, 0.614, 5.73], [2.783, 6.512, 4.913], [6.311, 4.68, 1.026], [5.813, 9.369, 7.255], [0.973, 1.401, 6.753], [0.09, 9.419, 0.88], [1.75, 2.797, 1.274], [8.857, 3.922, 0.027], [7.834, 3.601, 2.915], [8.739, 9.561, 9.041], [9.743, 3.267, 7.942], [2.057, 7.966, 10.235], [2.342, 0.537, 0.619], [3.727, 4.298, 0.495], [9.831, 0.616, 3.271], [8.179, 7.813, 6.95], [4.282, 7.85, 8.925], [4.297, 5.237, 8.27], [7.031, 0.936, 4.072], [4.388, 9.928, 4.771], [5.868, 2.026, 1.475], [3.031, 9.608, 7.272], [8.248, 3.357, 5.501], [2.718, 8.726, 2.521], [1.014, 2.308, 4.461], [6.681, 7.151, 2.17], [1.001, 9.432, 8.461], [1.763, 5.862, 2.264], [0.304, 7.244, 5.887], [4.874, 4.442, 5.711], [3.004, 1.164, 2.958], [1.095, 5.199, 10.213], [9.688, 6.799, 9.334], [1.992, 6.871, 7.926], [6.573, 8.419, 4.782], [9.224, 5.744, 1.656], [2.754, 3.93, 3.97], [5.311, 9.864, 2.473], [10.244, 4.78, 3.967], [5.922, 10.164, 9.935], [6.943, 4.18, 7.768], [5.584, 6.748, 7.01], [7.878, 0.218, 1.118], [6.137, 1.926, 6.589], [8.452, 8.923, 3.218], [7.658, 1.781, 9.044], [0.53, 7.641, 3.525], [10.333, 1.404, 9.787]], "O": [[9.189, 5.447, 6.838], [3.596, 1.963, 5.589], [6.937, 7.741, 9.25], [5.396, 2.773, 3.957], [4.626, 5.602, 3.148]], "Si": [[3.693, 9.98, 3.142], [2.593, 8.43, 8.584], [9.068, 6.764, 5.961], [5.736, 5.89, 2.045], [6.379, 2.599, 8.253], [7.48, 7.542, 3.557], [0.222, 0.932, 5.092], [10.28, 10.024, 9.596], [5.944, 9.819, 4.046], [8.582, 10.338, 4.161], [1.404, 10.162, 6.983], [0.1, 6.063, 2.833], [2.129, 4.543, 1.138], [1.155, 3.968, 4.708], [3.641, 3.916, 9.141], [1.816, 9.201, 1.02], [2.682, 2.241, 4.222], [8.58, 4.471, 4.231], [1.051, 3.0, 7.43], [3.802, 5.148, 4.51], [9.29, 9.952, 1.995], [9.16, 2.576, 9.367], [6.116, 0.286, 1.213], [1.132, 6.744, 9.419], [7.625, 1.744, 5.647], [4.404, 9.779, 6.431], [1.631, 6.234, 6.367], [8.029, 4.452, 1.428], [5.675, 8.783, 8.976], [5.587, 5.07, 7.12], [1.57, 1.927, 10.139], [7.619, 0.22, 9.76], [8.482, 7.891, 8.678], [9.771, 5.407, 0.024], [5.011, 2.758, 5.538], [2.192, 7.215, 3.297], [6.569, 8.037, 6.456], [6.613, 2.362, 2.993], [8.523, 4.051, 7.073], [5.238, 3.376, 0.564]]}}, "structure_relaxed_by_dft": {"cubic_cell_side_angstrom": 10.371, "positions_angstrom": {"B": [[4.584, 6.681, 8.159], [0.546, 8.293, 4.875], [2.387, 1.527, 1.715]], "N": [[1.391, 4.437, 6.373], [5.043, 2.844, 9.28], [0.883, 9.646, 5.345], [2.194, 2.926, 8.794], [8.16, 6.227, 4.535], [8.892, 0.62, 5.728], [2.779, 6.51, 4.911], [6.32, 4.68, 1.026], [5.815, 9.383, 7.256], [0.974, 1.411, 6.747], [0.095, 9.423, 0.885], [1.754, 2.793, 1.272], [8.857, 3.913, 0.034], [7.836, 3.603, 2.928], [8.744, 9.561, 9.05], [9.746, 3.275, 7.947], [2.05, 7.958, 10.231], [2.348, 0.534, 0.613], [3.735, 4.296, 0.496], [9.825, 0.626, 3.276], [8.184, 7.828, 6.957], [4.276, 7.862, 8.925], [4.29, 5.241, 8.278], [7.027, 0.943, 4.072], [4.391, 9.916, 4.77], [5.879, 2.028, 1.475], [3.024, 9.61, 7.268], [8.259, 3.36, 5.514], [2.731, 8.722, 2.512], [1.014, 2.301, 4.451], [6.683, 7.143, 2.19], [1.017, 9.458, 8.479], [1.766, 5.861, 2.258], [0.305, 7.253, 5.88], [4.873, 4.443, 5.718], [3.014, 1.159, 2.958], [1.092, 5.193, 10.221], [9.689, 6.795, 9.341], [1.984, 6.872, 7.924], [6.585, 8.431, 4.792], [9.233, 5.739, 1.656], [2.754, 3.93, 3.977], [5.319, 9.865, 2.475], [10.247, 4.778, 3.961], [5.921, 10.168, 9.94], [6.944, 4.188, 7.782], [5.583, 6.755, 7.014], [7.882, 0.212, 1.12], [6.136, 1.929, 6.592], [8.463, 8.923, 3.221], [7.663, 1.776, 9.036], [0.542, 7.649, 3.519], [10.332, 1.408, 9.794]], "O": [[9.193, 5.458, 6.842], [3.599, 1.956, 5.588], [6.932, 7.748, 9.249], [5.392, 2.776, 3.957], [4.616, 5.604, 3.147]], "Si": [[3.701, 9.976, 3.143], [2.591, 8.434, 8.579], [9.071, 6.778, 5.971], [5.734, 5.886, 2.044], [6.382, 2.597, 8.255], [7.486, 7.548, 3.568], [0.219, 0.925, 5.072], [10.283, 10.03, 9.605], [5.952, 9.822, 4.05], [8.57, 10.343, 4.167], [1.397, 10.177, 6.987], [0.104, 6.068, 2.833], [2.136, 4.541, 1.14], [1.151, 3.962, 4.7], [3.639, 3.912, 9.143], [1.821, 9.194, 1.017], [2.684, 2.238, 4.219], [8.585, 4.478, 4.243], [1.046, 3.003, 7.429], [3.804, 5.15, 4.516], [9.297, 9.958, 1.997], [9.16, 2.577, 9.367], [6.122, 0.285, 1.216], [1.134, 6.735, 9.423], [7.627, 1.75, 5.655], [4.398, 9.772, 6.43], [1.625, 6.234, 6.362], [8.031, 4.449, 1.439], [5.67, 8.795, 8.971], [5.586, 5.079, 7.129], [1.568, 1.923, 10.14], [7.623, 0.218, 9.761], [8.483, 7.893, 8.686], [9.77, 5.401, 0.025], [5.013, 2.759, 5.54], [2.199, 7.213, 3.291], [6.569, 8.043, 6.462], [6.614, 2.372, 2.995], [8.525, 4.064, 7.084], [5.252, 3.377, 0.561]]}}, "run_times": ["melt and quench on the learned potential PET-MAD-S 1.6, 6 runs (98 to 101 atoms): 3,693 to 3,912 s each on 4 vCPUs (AMD EPYC).", "r²SCAN+rVV10 relaxation in VASP, 6 runs (98 to 101 atoms): 183 to 563 s each on 16 vCPUs (AMD EPYC, Intel Xeon).", "r²SCAN response to a field in VASP, 4 runs (98 to 101 atoms): 430 to 2,833 s each on 16 vCPUs (AMD EPYC, Intel Xeon).", "r²SCAN+rVV10 force constants in VASP, 4 runs (98 to 101 atoms): 378 to 802 s each on 16 vCPUs (AMD EPYC, Intel Xeon).", "r²SCAN+rVV10 elastic constants in VASP, 6 runs (98 to 101 atoms): 443 to 3,295 s each on 16 vCPUs (AMD EPYC, Intel Xeon).", "HSE06 levels in VASP, 4 runs (98 to 101 atoms): 60 to 105 s each on 16 vCPUs (AMD EPYC, Intel Xeon).", "r²SCAN optical spectrum in VASP, 4 runs (98 to 101 atoms): 206 to 462 s each on 16 vCPUs (AMD EPYC, Intel Xeon)."]}